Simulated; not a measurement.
{"formula": "SrCo2Si2", "space_group": "I4/mmm", "property": "Raman spectrum", "method": {"name": "harmonic modes at Γ, from force constants by perturbation theory in r²SCAN", "program": "The DFT code, with our own scripts for the modes and their symmetries", "known_error": "In our tests on 8 metals, half of 23 measured Raman lines were met within 2.1%, but three were 13 to 15% off."}, "notes": ["Only a few kinds of bond are examined in naming a mode's motion, so it may also stretch others.", "The lines' areas aren't calculated.", "The k-points can move a metal's low modes far: in our tests a denser mesh raised one by half in one metal, and made a large imaginary one real in another."], "caution": "Some of these results are doubtful; see the notes after them.", "values": {"lines_allowed_by_symmetry": 4, "strongest_line_cm-1": null, "strongest_line_percent_of_area": null, "strongest_line_efficiency_1e-9_per_cm_per_sr": null, "total_efficiency_1e-9_per_cm_per_sr": null, "lines": [{"frequency_cm-1": 217, "symmetry": "Eg", "kinetic_energy_and_motion": "Co 68%, Si 32%"}, {"frequency_cm-1": 228, "symmetry": "B1g", "kinetic_energy_and_motion": "Co 100%"}, {"frequency_cm-1": 333, "symmetry": "A1g", "kinetic_energy_and_motion": "Si 100%"}, {"frequency_cm-1": 401, "symmetry": "Eg", "kinetic_energy_and_motion": "Si 68%, Co 32%; stretches Co–Si"}], "optical_modes_by_where_symmetry_allows_them": {"Raman": "A1g + B1g + 2Eg", "infrared": "2A2u + 2Eu"}}, "structure": {"cell": {"a": 3.906, "c": 10.832}, "sites": [["Sr", "2a", 0, 0, 0], ["Co", "4d", 0, 0.5, 0.25], ["Si", "4e", 0, 0, 0.3516]], "relaxed_in": "r²SCAN", "starting_structure": "a calculated one from the Materials Project"}, "ground_state": {"method": "r²SCAN", "program": "dft", "energy_above_hull_meV_per_atom": 0, "magnetic_order": "none"}, "notes_on_the_results": {"notes": ["In r²SCAN the crystal has no gap, so any laser would be in resonance.", "A separate calculation of its harmonic spectrum, by frozen waves, found no imaginary mode at its own wavevectors."]}, "run_times": {"this_property": ["r²SCAN DFPT Γ-point phonons with their ground state (5 atoms, 1,125 k-points): 63 s on 16 vCPUs (AMD EPYC)."]}}